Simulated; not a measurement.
{"formula": "KOsOF4", "space_group": "C2/m", "property": "electric field gradients and quadrupole couplings", "method": {"name": "r²SCAN", "program": "dft", "known_error": "These runs use the DFT code's usual PAW data, as the ground state did."}, "notes": ["The gradients are for atoms at rest. Vzz is the tensor's principal value of largest size. A coupling is the size of eQVzz/h, for the isotope's tabulated quadrupole moment Q (Stone, IAEA, INDC(NDS)-0833, 2021). A site's number counts its element's sites in the structure's order.", "Spin–orbit coupling is left out, which can move the gradients at and beside Os. In our tests it moved some heavy elements' by next to nothing, and Bi's in Bi₂Se₃ by over half.", "We haven't compared a gradient at Os with measurement, so the known error doesn't cover it.", "The gradients are those of the magnetic state, whose order, uneven filling of the orbitals or slight distortion can give a site a gradient or an asymmetry that the structure's symmetry forbids. Where it makes a site's atoms differ, the largest is given. An NQR line leaves out the hyperfine field of that order, which would split it.", "The gradient at Os depends on how its open d shell is filled, which spin–orbit coupling, left out here, can change. In our tests on four salts of Fe with nearly degenerate d orbitals, the splittings were mostly 1.6 to 3 times too large.", "The remaining notes are on the crystal's structure and ground state.", "With spin–orbit coupling a gap in r²SCAN is usually too narrow, so it needn't be nearer the real one than the gap without.", "The magnetic orders were compared without spin–orbit coupling, which is strong on Os, and can change which is lowest.", "r²SCAN can choose the wrong magnetic order, or give one to a crystal that really has none."], "caution": "The crystal's structure or ground state is in some doubt; see the notes after the results.", "structure": {"cell": {"a": 9.191, "b": 3.721, "c": 6.397, "beta": 114.44}, "sites": [["K", "2a", 0, 0, 0], ["Os", "2d", 0, 0.5, 0.5], ["O", "2c", 0, 0, 0.5], ["F", "4i", 0.3305, 0, 0.1965], ["F", "4i", 0.3642, 0, 0.6612]], "relaxed_in": "r²SCAN", "starting_structure": "a guess, made by putting other elements into another crystal's structure, and relaxing or resizing it with learned potentials"}, "values": {"sites": {"K": {"Vzz_1e21_V_per_m2": -1.94, "asymmetry": 0.1, "isotope": "39K", "quadrupole_coupling_size_MHz": 2.82, "highest_NQR_line_MHz": 1.41}, "Os": {"Vzz_1e21_V_per_m2": -34.7, "asymmetry": 0.28, "Vzz_axis": "along b (towards a neighbouring O)", "isotope": "189Os", "quadrupole_coupling_size_MHz": 722, "highest_NQR_line_MHz": 366}, "O": {"Vzz_1e21_V_per_m2": 6.17, "asymmetry": 0.02, "isotope": "17O", "quadrupole_coupling_size_MHz": 3.82, "highest_NQR_line_MHz": 1.15}, "F1": {"Vzz_1e21_V_per_m2": 14.6, "asymmetry": 0.29}, "F2": {"Vzz_1e21_V_per_m2": 14.5, "asymmetry": 0.25}}}, "ground_state": {"method": "r²SCAN", "program": "dft", "energy_above_hull_meV_per_atom": 0, "magnetic_order": "antiferromagnetic"}, "notes_on_the_results": {"notes": ["By Löwdin's projections in the DFT code, Os's d orbitals hold 5.55 electrons, and dxy + dx²−y² − (dxz + dyz)/2 − dz² is −0.18, with z along the axis of Vzz. These counts move charge from anions to cations, so they compare only between sites with like neighbours, and to about 0.03 electron. A positive imbalance makes Vzz more positive, but uneven p orbitals, which aren't counted, often outweigh it.", "The remaining notes are on the crystal's structure and ground state.", "Without a U, the gap in r²SCAN of a compound with moments on an open d shell can be several times too narrow."]}, "run_times": {"this_property": ["r²SCAN single point with electric field gradients (14 atoms, 200 k-points, spin-polarised): 42 s on 4 vCPUs (Intel Xeon).", "r²SCAN single point (14 atoms, 200 k-points, spin-polarised): 13 s on 16 vCPUs (AMD EPYC).", "Together these used 6.3 vCPU-minutes."]}}